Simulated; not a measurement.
{"formula": "Mn3Ge", "space_group": "I4/mmm", "property": "orbital make-up of the electronic states", "method": {"name": "r²SCAN, with Löwdin's projections of the states", "program": "our DFT code", "known_error": "In our tests on 61 crystals, our DFT code and VASP agreed within 0.05 eV on a centre and 1 point on a share nine times in ten, but another choice of orbitals often changes a share by 10 to 60% of itself, and typically moves a centre by 0.1 eV, or by 0.3 for an early metal's d and 0.7 for a metal's p."}, "notes": ["Our DFT code projects the states on free atoms' orbitals, made orthogonal by Löwdin's method, and our own script averages over energy, so counts and shares are approximate.", "A shell's centre is the mean energy of the middle 80% of its filled states, over all its element's atoms, and its marks are the means around their 10% and 90% points. Its count includes its share of the bonds, so a formally empty shell has one too.", "Energies are from the Fermi level, and states are counted down to −12 eV, or −17 for Ge 4s and Ge 4p. A shell may have gaps between its marks, so its centre is a mean and needn't be a level. Weight in a distant band can pull a mark far out, and the centre too.", "Densities of states are of both spins, and are converged to about 5%, except beside narrow peaks and in dips. Those at the Fermi level are averaged over about 0.1 eV, so beside a steep edge they take in its tail.", "The rest of the states lies in shells that aren't named, such as most elements' outer s, or in no orbital, as between the atoms. Most metals' empty p shells aren't projected on, so their neighbours' counts and shares take in part of that weight.", "The remaining notes are on the crystal's structure and ground state.", "r²SCAN can give a metal moments that are too large, or that the real one lacks, and can choose the wrong order.", "r²SCAN's large moments on Mn made several metals' volumes over 5% too large in our tests."], "values": {"filled_shells": {"Mn 3d": {"electrons_per_atom": 5.8, "centre_eV": -2.8, "lower_mark_eV": -4.8, "upper_mark_eV": -1.0}, "Ge 4s": {"electrons_per_atom": 1.5, "centre_eV": -10.04, "lower_mark_eV": -11.3, "upper_mark_eV": -4.6}, "Ge 4p": {"electrons_per_atom": 3.4, "centre_eV": -4.38, "lower_mark_eV": -6.6, "upper_mark_eV": -1.4}}, "states_at_the_fermi_level_per_eV_per_atom": 0.48, "mean_states_per_eV_per_atom_in_ranges_from_the_fermi_level": {"−1.5 to 0 eV": 0.64, "−0.3 to 0 eV": 0.44, "0 to 0.3 eV": 0.65, "0 to 1.5 eV": 0.86}, "shares_at_the_fermi_level_percent": {"Mn 3d": 85, "Ge 4p": 6, "the rest": 8}, "states_at_the_fermi_level_per_eV_per_atom_of_its_element": {"Mn 3d": 0.55, "Ge 4s": 0.005, "Ge 4p": 0.12}}, "structure": {"cell": {"a": 3.754, "c": 7.286}, "sites": [["Mn", "2a", 0, 0, 0], ["Mn", "4d", 0, 0.5, 0.25], ["Ge", "2b", 0, 0, 0.5]], "relaxed_in": "r²SCAN", "starting_structure": "a calculated one from the Open Quantum Materials Database"}, "ground_state": {"method": "r²SCAN", "program": "our DFT code", "energy_above_hull_meV_per_atom": 0, "magnetic_order": "ferrimagnetic"}, "notes_on_the_results": {"notes": ["Within 1.5 eV of the Fermi level the density of states, per eV and atom and averaged over about 0.1 eV, is highest (1.68) at the upper end of that range. Within 1.5 eV of the Fermi level it is lowest (0.41) at −0.30 eV."]}, "run_times": {"this_property": ["Our DFT code, r²SCAN single point with density of states (4 atoms, 11×11×11 k-mesh, 20×20×20 k-mesh for the density of states, spin-polarised): 18 s on 16 vCPUs (AMD EPYC)."]}}